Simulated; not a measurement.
{"formula": "NbPtGa", "space_group": "F-43m", "property": "second-order optical susceptibility", "method": {"name": "r²SCAN perturbation theory to third order, for the electrons at low frequency with the ions held", "program": "The DFT code, with our own scripts for the figures over directions", "known_error": "In our tests on CdTe, ZnGeP₂, GaAs and ZnO, whose gaps in r²SCAN are under 1.5 eV, the largest entries were 1.2, 1.2, 1.35 and 3.2 times those measured with infrared light (ZnO's by Zu et al., arXiv:2304.14532), and a smaller entry was far rougher."}, "notes": ["The response has local fields but no excitons, and keeps r²SCAN's own gap, which is about 0.7 eV on its k-mesh, though a mesh can miss the band edges.", "d is half of χ⁽²⁾, in Voigt's notation with x, y and z along a, b and c. Symmetry, and Kleinman's at low frequency, gives the entries that aren't listed, and all change sign in the inverted crystal.", "A powder's d is Kurtz and Perry's root mean square over orientations, which ignores phase matching. The largest d is a size, without its sign.", "A direction in square brackets is a lattice vector's.", "The values leave out spin–orbit coupling.", "The remaining notes are on the crystal's structure and ground state.", "In an intermetallic compound, boride, carbide or silicide of a transition metal, the gap in r²SCAN can be too wide as well as too narrow.", "With spin–orbit coupling a gap in r²SCAN is usually too narrow, so it needn't be nearer the real one than the gap without."], "values": {"powder_d_pm_per_V": 268, "largest_d_with_pump_and_harmonic_polarised_alike_pm_per_V": 365, "light_polarised_for_that_d": "along [111]", "d_pm_per_V": {"d14": 317}, "refractive_index": 4.787, "miller_ratio_pm_per_V": 0.025}, "structure": {"cell": {"a": 6.027}, "sites": [["Nb", "4a", 0, 0, 0], ["Pt", "4c", 0.25, 0.25, 0.25], ["Ga", "4b", 0.5, 0.5, 0.5]], "relaxed_in": "r²SCAN", "starting_structure": "a calculated one from the Alexandria database"}, "ground_state": {"method": "r²SCAN", "program": "dft", "energy_above_hull_meV_per_atom": 0, "magnetic_order": "none"}, "notes_on_the_results": {"notes": ["Miller's ratio is the powder's d over the cube of the mean linear susceptibility. The run bounds its own numerical error at 2.18 pm/V in an entry of d."]}, "run_times": {"this_property": ["r²SCAN DFPT Raman tensors and χ⁽²⁾ with their ground state (3 atoms, 6×6×6 k-mesh, 10×10×10 k-mesh for the density and further k-points of its own for the field's response): 46 s on 16 vCPUs (AMD EPYC)."]}}